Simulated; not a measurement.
{"formula": "C14H11ClO2", "space_group": "P-1", "property": "relaxed structure and formation energy", "method": {"name": "r²SCAN+rVV10", "program": "dft", "known_error": "On molecular and organic crystals with hydrogen in our tests, none with a Hubbard U, it put 14 formation energies 0.1 eV per atom below their measured enthalpies, and made volumes 5% too small, on average. Its competing phases and elements may have used any of our builds. Put on one zero, their energies agreed within 0.13 meV per atom in nine of ten, but about one magnetic run in fifty ended in another state."}, "notes": ["The hull is built from a list of measured and predicted phases of these elements, in the same method. Most of those were relaxed by a learned potential and then loosely by DFT, which in a few left the potential's cell as it was.", "The formation energy leaves out zero-point energy, which matters with so much hydrogen.", "The cohesive energy is relative to free atoms, and not to free molecules.", "An organic compound can lie far above the hull and still keep, since its bonds change only over high barriers.", "The groups are judged by their atoms' distances, and leave out bonds to metals.", "A label such as C1 counts that element's sites, in the structure's order.", "The formation energy is relative to graphite, H₂ molecules, O₂ molecules and Cl₂ molecules.", "Our list of phases has no other structure of this formula, so none was compared.", "In a crystal of molecules, the gap in r²SCAN+rVV10 was typically 35 to 45% narrower than by G₀W₀ in our tests."], "structure": {"cell": {"a": 7.134, "b": 7.096, "c": 10.836, "alpha": 88.45, "beta": 87.67, "gamma": 82.99}, "sites": [["C", "2i", 0.0572, 0.1913, 0.0829], ["C", "2i", 0.068, 0.0927, 0.1953], ["C", "2i", 0.0866, 0.8884, 0.7222], ["C", "2i", 0.1074, 0.6965, 0.9506], ["C", "2i", 0.0871, 0.6077, 0.2984], ["C", "2i", 0.2533, 0.7756, 0.7536], ["C", "2i", 0.2629, 0.6835, 0.8691], ["C", "2i", 0.2554, 0.6706, 0.3564], ["C", "2i", 0.2595, 0.6935, 0.4825], ["C", "2i", 0.4199, 0.7425, 0.5395], ["C", "2i", 0.4269, 0.7613, 0.6727], ["C", "2i", 0.416, 0.2349, 0.535], ["C", "2i", 0.4222, 0.2487, 0.6632], ["C", "2i", 0.4167, 0.7046, 0.2846], ["H", "2i", -0.0232, 0.5864, 0.368], ["H", "2i", 0.0264, 0.7132, 0.2311], ["H", "2i", 0.0791, 0.9662, 0.6346], ["H", "2i", 0.1131, 0.6208, 0.0386], ["H", "2i", 0.1261, 0.4746, 0.2499], ["H", "2i", 0.1365, 0.6681, 0.5396], ["H", "2i", 0.1973, 0.0054, 0.2184], ["H", "2i", 0.2792, 0.2086, 0.3947], ["H", "2i", 0.298, 0.2262, 0.7198], ["H", "2i", 0.3939, 0.6002, 0.8941], ["H", "2i", 0.4158, 0.6911, 0.1849], ["O", "2i", 0.2546, 0.2001, 0.4861], ["O", "2i", 0.4195, 0.2339, 0.2776], ["Cl", "2i", 0.2539, 0.1729, 0.9825]], "relaxed_in": "r²SCAN+rVV10", "before_relaxation": {"source": "a measured one from the Crystallography Open Database", "space_group": "P-1", "cell": {"a": 7.362, "b": 7.44, "c": 11.001, "alpha": 88.14, "beta": 85.62, "gamma": 82.83}, "sites": [["C", "2i", 0.065, 0.1848, 0.0939], ["C", "2i", 0.0717, 0.0935, 0.205], ["C", "2i", 0.0826, 0.8885, 0.7137], ["C", "2i", 0.0925, 0.7098, 0.9381], ["C", "2i", 0.106, 0.5993, 0.3001], ["C", "2i", 0.2424, 0.7842, 0.7442], ["C", "2i", 0.2468, 0.6969, 0.8579], ["C", "2i", 0.2673, 0.6617, 0.3548], ["C", "2i", 0.2666, 0.6887, 0.4784], ["C", "2i", 0.4174, 0.7421, 0.5319], ["C", "2i", 0.4168, 0.7693, 0.6637], ["C", "2i", 0.4227, 0.2367, 0.5437], ["C", "2i", 0.4236, 0.2576, 0.6684], ["C", "2i", 0.4251, 0.6934, 0.2827], ["H", "2i", 0.0074, 0.5941, 0.362], ["H", "2i", 0.0664, 0.6828, 0.2363], ["H", "2i", 0.0786, 0.9472, 0.6378], ["H", "2i", 0.0947, 0.6481, 0.013], ["H", "2i", 0.1409, 0.4811, 0.2671], ["H", "2i", 0.162, 0.6708, 0.528], ["H", "2i", 0.178, 0.0211, 0.2251], ["H", "2i", 0.2829, 0.1861, 0.4249], ["H", "2i", 0.3206, 0.2382, 0.7191], ["H", "2i", 0.3547, 0.6292, 0.8801], ["H", "2i", 0.4274, 0.6808, 0.1987], ["O", "2i", 0.2673, 0.1947, 0.4992], ["O", "2i", 0.4395, 0.2196, 0.2884], ["Cl", "2i", 0.2592, 0.1665, 0.993]]}}, "values": {"formation_energy_eV_per_atom": -0.162, "energy_above_hull_meV_per_atom": 197, "cohesive_energy_eV_per_atom": 5.18, "band_gap_eV": 2.54, "gap_is_direct": false, "least_direct_gap_eV": 2.55, "density_g_per_cm3": 1.51, "volume_Å3_per_atom": 9.71, "magnetic_order": "none", "covalent_groups_of_non_metals_per_formula_unit": {"C14H11ClO2": 1}, "dimensions_of_bonding": 0, "is_polar": false, "nearest_neighbours_Å": {"H–O": 1.0, "C–H": 1.08, "C–O": 1.25, "C–C": 1.38, "C–Cl": 1.73}, "neighbours": {"C1": "2 C at 1.39 Å (121° apart) and 1 Cl at 1.73 Å", "C2, C3, C4, C7, C9, C13 and C14": "1 H at 1.08 to 1.09 Å and 2 C at 1.38 to 1.41 Å (C–C–C 119 to 122°)", "C5": "3 H at 1.09 Å and 1 C at 1.50 Å", "C6, C8 and C10": "3 C at 1.38 to 1.50 Å", "C11 and C12": "1 O at 1.25 to 1.34 Å and 2 C at 1.40 to 1.48 Å", "H1, H2, H3, H4, H5, H6, H7, H9, H10 and H11": "1 C at 1.08 to 1.09 Å", "H8": "1 O at 1.00 Å, facing 1 O at 1.60 Å (O–H···O 151°)", "O1": "1 H at 1.00 Å and 1 C at 1.34 Å", "O2": "1 C at 1.25 Å", "Cl": "1 C at 1.73 Å"}, "lowest_mixture_of_other_formulas": [{"formula": "C", "share_of_atoms": 0.446}, {"formula": "CH4", "space_group": "I-43m", "share_of_atoms": 0.268, "formation_energy_eV_per_atom": -0.258, "structure_is_from": "the Materials Project"}, {"formula": "(H3O)Cl·2H2O", "space_group": "Cc", "share_of_atoms": 0.196, "formation_energy_eV_per_atom": -1.036, "structure_is_from": "the Materials Project"}, {"formula": "(H3O)Cl", "space_group": "R3m", "share_of_atoms": 0.089, "formation_energy_eV_per_atom": -0.969, "structure_is_from": "the Materials Project"}], "energy_above_that_mixture_meV_per_atom": 197}, "measured": ["Measured at 295 K: a = 7.362 Å, b = 7.440 Å, c = 11.001 Å, α = 88.14°, β = 85.62° and γ = 82.83° (Naveen et al., Acta Crystallographica E, 2006; COD 2209339). The relaxed volume is 8.7% smaller. In the measured cell, the relaxed fractional coordinates put every atom but H within 0.22 Å of its measured place, and every H within 0.38 Å. A measured place of H is often rough, above all where it was found with X-rays, which hardly see H and put it too near the atom that it is bonded to."], "notes_on_the_results": {"notes": ["DFT reaches this structure both by itself and after a learned potential has taken the relaxation's first steps. No distortion of lower symmetry was looked for, except any that an order of spins or orbitals brings, so the crystal may be unstable against one.", "Its volume ends 9% smaller than in the measured structure from which it began. The calculation leaves out thermal and zero-point expansion.", "The strongest bonds, judged by their lengths, form separate C₁₄H₁₁O₂Cl groups, and the shortest contact between those is H–H at 2.24 Å. Between atoms other than H it is C–O at 2.99 Å.", "No moments survive from a start with parallel spins.", "The band gap is indirect, from the zone-boundary point k = (0, 0.5, 0) to the zone-boundary point k = (0, 0.5, 0.5). At their nearest, the two edges' k-points lie 0.29 Å⁻¹ apart. The least direct gap lies at the zone-boundary point k = (0, 0.5, 0.5). Here k is in the reciprocal axes of the conventional cell."]}, "run_times": {"relaxation_and_ground_state": ["The learned potential PET-MAD, first guess at the structure, which DFT may not use (56 atoms): 36 s on 4 vCPUs (AMD EPYC).", "r²SCAN+rVV10 single point, 2 runs (56 atoms, 18 k-points, spin-polarised): 14 to 20 s each on 16 vCPUs (Intel Xeon).", "r²SCAN+rVV10 relaxation, 4 runs (56 atoms): from 14 s (24 k-points, 2 steps) to 25 s (18 k-points, 13 steps) on 16 vCPUs (Intel Xeon), summing to 86 s.", "r²SCAN+rVV10 single point with band energies, 2 runs (56 atoms, 24 k-points): 29 s (bands at 75 k-points) and 31 s (bands at 89 k-points) on 16 vCPUs (Intel Xeon).", "Together these used 50 vCPU-minutes."]}}